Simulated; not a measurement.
{"formula": "HfNbO4", "space_group": "I4_1md", "property": "magnetic ground state among collinear orders", "method": {"name": "r²SCAN", "program": "dft", "known_error": "On insulators without a U in our tests, it told rightly whether a magnet has a net moment or is an antiferromagnet in 124 of 135, missed measured ordered moments by 0.4 μB on average, and gave an order to 9 of 22 that really have none. Its competing phases and elements may have used one too. Put on one zero, their energies agreed within 0.13 meV per atom in nine of ten, but about one magnetic run in fifty ended in another state."}, "notes": ["The moments are spins alone, and a site's is that within a sphere whose radius is about 0.4 of its atom's shortest bond. That holds only a third to three quarters of a 4d or 5d ion's spin.", "The values with spin–orbit coupling rest on a further run, with no atom moved and the spins started along c. All the others leave it out."], "caution": "Some of these results are doubtful; see the notes after them.", "structure": {"cell": {"a": 6.786, "c": 6.414}, "sites": [["Hf", "4a", 0, 0, 0], ["Nb", "4a", 0, 0, 0.5034], ["O", "8b", 0, 0.2944, 0.4991], ["O", "8b", 0, 0.3047, 0.0039]], "relaxed_in": "r²SCAN", "starting_structure": "a calculated one from the Alexandria database"}, "values": {"magnetic_order": "antiferromagnetic", "kind_of_order_is_decided_in_this_method": true, "net_moment_μB_per_formula_unit": 0.0, "site_moments_μB": {"Nb": [0.45, -0.45]}, "with_spin_orbit": {"sizes_of_spin_moments_μB": {"Nb": 0.45}}, "without_it_on_the_same_k_points": {"sizes_of_spin_moments_μB": {"Nb": 0.45}}, "list_of_orders_from_another_structure_or_filling": [{"order": "parallel spins", "energy_meV_per_magnetic_atom": 0}, {"order": "the ground state's order (spins opposed in 1/4 of the Nb–Nb pairs at 3.76 Å, half at 5.77 Å and 3/4 at 5.85 Å)", "energy_meV_per_magnetic_atom": 26}, {"order": "spins opposed in 1/4 of the Nb–Nb pairs at 3.76 Å, half at 5.77 Å and 1/4 at 5.85 Å", "energy_meV_per_magnetic_atom": 31}, {"order": "spins opposed in half of the Nb–Nb pairs at 3.76 Å, half at 5.77 Å and half at 5.85 Å", "energy_meV_per_magnetic_atom": 42}, {"order": "spins opposed in all of the Nb–Nb pairs at 3.76 Å, none at 5.77 Å and all at 5.85 Å", "energy_meV_per_magnetic_atom": 60}]}, "ground_state": {"method": "r²SCAN", "program": "dft", "energy_above_hull_meV_per_atom": 87}, "notes_on_the_results": {"notes": ["By their coarse meshes of k-points, the list's energies can be several meV off.", "The runs in the list of orders had another structure, spin state or filling of the orbitals than the ground state, so their energies don't measure the coupling of its spins.", "Spins are opposed in 1/4 of the Nb–Nb pairs at 3.75 Å. The spins form (101) layers 1.2 to 3.5 Å apart, two up and two down.", "This is the lowest state found from 13 collinear starts. The list's distances and energies, per Nb, are from rougher runs with fewer k-points, on the structure to which parallel spins first relaxed. With the two compared states relaxed and with the full k-points, this state lies 7.6 meV per Nb below parallel spins. The list leaves out further states, from +45 up.", "This order ends lower than in the list, after a relaxation that strains the crystal by up to 1.0% and shifts atoms by up to 0.07 Å.", "Parallel spins gain 8.2 meV per Nb when they are relaxed from this order's own structure. The comparison of the orders is with that state, on a finer k-mesh than the other final runs', on whose own mesh it lies 7.5 meV per Nb above this one.", "Without a U, the gap in r²SCAN of a compound with moments on an open d shell can be several times too narrow."]}}